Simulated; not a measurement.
{"formula": "InAs", "space_group": "P6_3mc", "property": "point defect", "of": {"defect": "C on As's site"}, "method": {"name": "HSE06 supercell at one k-point, with the atoms held where r²SCAN+rVV10 left them after a search in PBEsol, and corrected for its size", "program": "VASP 6.6.1, with our DFT code for the band gap and the permittivities, and pydefect 0.10.1 for the correction", "known_error": "Only two deep acceptors' levels were checked, which were 0.06 and 0.13 eV deeper than measured."}, "notes": ["Charges from +1 to −1 were calculated, in a supercell of 48 atoms whose images lie 11.1 Å apart. There, at one mean-value k-point, away from Γ, VASP relaxed eight defect structures with PBEsol, and then, with r²SCAN+rVV10, the best at each charge that the defect held. A relaxation stops, often at its first step in the second functional, once it is predicted to gain under 4 meV more in the first or 8 meV in the second, and that gain is counted. One that runs out of steps may have up to 50 meV left. The size correction (after Kumagai and Oba) uses a static permittivity of 13.1 to 14.5 by axis, from our DFT code's perturbation theory with r²SCAN. That functional gives this crystal a direct gap of only 0.21 eV, so the permittivity is a rough one, from a coarse k-mesh that avoids the points of high symmetry.", "Only the nearest neighbours are listed, so longer bonds may be left out.", "A shallow level's depth isn't the hybrid's own, since the model takes its mass and permittivity from the study in r²SCAN."], "caution": "Some of these results are doubtful; see the notes after them.", "structure": {"cell": {"a": 4.291, "c": 7.054}, "sites": [["In", "2b", "1/3", "2/3", 0], ["As", "2b", "1/3", "2/3", 0.3743]], "relaxed_in": "r²SCAN+rVV10", "starting_structure": "a calculated one from the Open Quantum Materials Database"}, "values": {"host_band_gap_eV": 0.47, "stable_charges": [0, -1], "transition_levels": [{"charges": "0/-1", "above_valence_band_eV": 0.04, "below_conduction_band_eV": 0.43, "kind": "shallow acceptor"}]}, "ground_state": {"method": "r²SCAN+rVV10", "program": "our DFT code", "energy_above_hull_meV_per_atom": 7, "magnetic_order": "none"}, "notes_on_the_results": {"notes": ["VASP then ran HSE06 on two of the defect's structures and on the perfect cell, with the atoms held. Those are the states that were stable in r²SCAN or might become so, and the hybrid hasn't tested any other charge. The valence-band top is the perfect cell's highest level, moved by r²SCAN's step from its k-point to the true top, and the gap of 0.5 eV is HSE06's by our DFT code.", "As the Fermi level rises through the gap, the defect's charge goes from 0 to −1. (0/−1) is shallow: no deeper state of its hole was found, and a hydrogen-like model with a calculated band mass of 0.57 free-electron masses binds it by roughly 0.042 eV. No positive state was found to be stable in the gap.", "Counting from the valence-band top, the study from r²SCAN+rVV10's energies, in the same gap, has (0/−1) shallow, about 0.042 eV from the valence-band top by a hydrogen-like model.", "At a charge of −1, it has 4 In at 2.24 Å, where As had 4 In at 2.63 Å.", "In HSE06 some of the charge is in a band at a charge of 0, so that state is left out.", "These further numbers aren't settled. A state at a charge of 0 isn't counted, since some of the charge is in a band. If it is counted, then by HSE06's own states, at 0 and −1, (0/−1) lies 0.02 eV inside the valence band. The energy of so spread a hole depends on the cell. At its one k-point, the perfect crystal's highest filled level lies 0.29 eV below the valence-band top, and the hole gains up to 0.10 eV by exchange with itself.", "The remaining notes are on the crystal's structure and ground state.", "The crystal lies 7 meV per atom above another structure of this formula, a measured one (COD 1537448) in space group F-43m.", "In r²SCAN+rVV10, a gap as narrow as this crystal's is often half the real one, or less."]}, "run_times": {"this_property": ["Our DFT code, r²SCAN single point, 2 runs (4 atoms): 6 s (108 k-points) and 10 s (486 k-points) on 4 vCPUs (Intel Xeon).", "Our DFT code, r²SCAN single point with band energies, 3 runs (4 atoms): from 6 s (245 k-points, bands at 3 k-points) to 14 s (245 k-points, bands at 112 k-points) on 4 vCPUs, summing to 28 s.", "Our DFT code, HSE06 single point (4 atoms, 196 k-points): 16 s on 16 vCPUs (AMD EPYC).", "Our DFT code, HSE06 single point with band energies (4 atoms, 196 k-points, bands at 3 k-points): 43 s on 16 vCPUs (AMD EPYC).", "Our DFT code, r²SCAN DFPT permittivity and Born charges with their ground state (4 atoms, 75 k-points): 95 s on 4 vCPUs (AMD EPYC).", "Our DFT code, r²SCAN DFPT Γ-point phonons with their ground state (4 atoms, 75 k-points): 3.8 min on 4 vCPUs (AMD EPYC).", "pydefect, finite-size charge corrections, 8 runs: 2 s each on 4 vCPUs, summing to 16 s.", "Its runs, timed or not, include those on the perfect crystal, and the semilocal search for the defect's structures."]}}